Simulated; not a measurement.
{"formula": "Ra2Cu3O4Cl2", "space_group": "I4/mmm", "property": "magnetic ground state among collinear orders", "method": {"name": "r²SCAN+U (U = 3 eV on Cu)", "program": "dft", "known_error": "It can choose the wrong order, or give one to a crystal that really has none, and on three antiferromagnets of divalent Cu in our tests, r²SCAN with a U made the strongest coupling 1.3 to 1.9 times the measured one."}, "notes": ["The moments are spins alone, and a site's is that within a sphere whose radius is about 0.4 of its atom's shortest bond.", "A label such as Cu1 counts that element's sites, in the structure's order.", "The values with spin–orbit coupling rest on a further run, with no atom moved and the spins started along c. All the others leave it out.", "Nearly all the compounds of Ra from which the hull is built are copies of like elements' compounds, so a missing competing phase is likelier than usual.", "In our tests on ten oxides and oxychlorides of divalent Cu, the gap in r²SCAN with a U missed measured ones by 0.4 eV on average, and was from 1.0 too narrow to 0.4 too wide."], "caution": "Some of these results are doubtful; see the notes after them.", "structure": {"cell": {"a": 5.533, "c": 14.962}, "sites": [["Ra", "4e", 0, 0, 0.3634], ["Cu", "2a", 0, 0, 0], ["Cu", "4c", 0, 0.5, 0], ["O", "8h", 0.2467, 0.2467, 0], ["Cl", "4d", 0, 0.5, 0.25]], "relaxed_in": "r²SCAN+U (U = 3 eV on Cu)", "starting_structure": "a guess, made by putting other elements into another crystal's structure, with its cell estimated from like compounds, by learned potentials and a fit to DFT's volumes"}, "values": {"magnetic_order": "ferrimagnetic", "kind_of_order_is_decided_in_this_method": false, "net_moment_μB_per_formula_unit": 1.0, "magnetisation_T": 0.051, "site_moments_μB": {"Cu1": 0.67, "Cu2": [0.59, -0.59], "O": 0.08}, "with_spin_orbit": {"sizes_of_spin_moments_μB": {"Cu": 0.62}, "net_spin_moment_μB_per_formula_unit": 1.0}, "without_it_on_the_same_k_points": {"sizes_of_spin_moments_μB": {"Cu": 0.62}, "net_spin_moment_μB_per_formula_unit": 1.0}, "list_of_orders": [{"order": "the ground state's order (spins opposed in half of the Cu1–Cu2 pairs at 2.77 Å, all of the Cu2–Cu2 pairs at 3.91 Å and all at 7.48 Å)", "energy_meV_per_magnetic_atom": -116}, {"order": "spins opposed in 3/4 of the Cu1–Cu2 pairs at 2.77 Å, half of the Cu2–Cu2 pairs at 3.91 Å and half at 7.48 Å", "energy_meV_per_magnetic_atom": -66}, {"order": "spins opposed in half of the Cu1–Cu2 pairs at 2.77 Å, half of the Cu2–Cu2 pairs at 3.91 Å and all at 7.48 Å", "energy_meV_per_magnetic_atom": -57}, {"order": "parallel spins", "energy_meV_per_magnetic_atom": 0}]}, "ground_state": {"method": "r²SCAN+U", "program": "dft", "energy_above_hull_meV_per_atom": 5}, "notes_on_the_results": {"notes": ["By their coarse meshes of k-points, the list's energies can be several meV off.", "The magnetic order is undecided, since most of the net moment is that of Cu spins, alone or in chains or layers, on which the other spins' couplings largely cancel, and no order was obtained that differs only in that these alternate. The values are for the one that ends lowest. Spins are opposed in half of the Cu1–Cu2 pairs at 2.77 Å and in all of the Cu2–Cu2 pairs at 3.91 Å. The pairs that O bridges at over 140° are Cu–O–Cu at 3.91 Å (179°), all opposed.", "This is the lowest state found from nine collinear starts. The list's distances and energies, per Cu, are from rougher runs with fewer k-points, on the structure relaxed from parallel spins. With the full k-points, and relaxed only where that promised a gain, this state lies 112 meV per Cu below parallel spins. Relaxing this order promised next to no gain, so its structure is the one to which the parallel start relaxed. The list leaves out further states, from −57 up. In the list, the state at 0 is a metal.", "The electrons with a U may settle in several states, and this is the lowest that a search found in this cell."]}}